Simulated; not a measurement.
{"formula": "Eu2Co4GeSi3", "space_group": "P4mm", "property": "relaxed structure and formation energy", "method": {"name": "r²SCAN", "program": "dft", "known_error": "On alloys and other crystals with few anions or none in our tests, it missed measured formation enthalpies by 0.05 eV per atom and volumes by 1.5% on average. Its competing phases and elements may have used any of our builds. Put on one zero, their energies agreed within 0.13 meV per atom in nine of ten, but about one magnetic run in fifty ended in another state."}, "notes": ["A learned potential took the relaxation's first steps, and DFT finished it. No distortion of lower symmetry was looked for, except any that an order of spins or orbitals brings, so the crystal may be unstable against one.", "The hull is built from a list of measured and predicted phases of these elements, in the same method. Most of those were relaxed by a learned potential and then loosely by DFT, which in a few left the potential's cell as it was.", "In our tests the cohesive energies of 22 transition metals missed by 0.4 eV per atom on average, and a compound carries its elements' errors in proportion.", "The states at the Fermi level are averaged over about 0.1 eV.", "A label such as Eu1 counts that element's sites, in the structure's order.", "Our list of phases has no other structure of this formula, so none was compared.", "The relaxed crystal is itself among the listed phases, one from the Materials Project.", "r²SCAN can choose the wrong magnetic order in a metal."], "caution": "Some of these results are doubtful; see the notes after them.", "structure": {"cell": {"a": 3.907, "c": 10.19}, "sites": [["Eu", "1a", 0, 0, 0], ["Eu", "1b", 0.5, 0.5, 0.4965], ["Co", "2c", 0.5, 0, 0.2469], ["Co", "2c", 0.5, 0, 0.7553], ["Ge", "1a", 0, 0, 0.6319], ["Si", "1a", 0, 0, 0.3567], ["Si", "1b", 0.5, 0.5, 0.1347], ["Si", "1b", 0.5, 0.5, 0.8651]], "relaxed_in": "r²SCAN", "before_relaxation": {"source": "a calculated one from the Materials Project", "space_group": "P4mm", "cell": {"a": 3.928, "c": 10.234}, "sites": [["Eu", "1a", 0, 0, 0], ["Eu", "1b", 0.5, 0.5, 0.4964], ["Co", "2c", 0.5, 0, 0.248], ["Co", "2c", 0.5, 0, 0.7548], ["Ge", "1a", 0, 0, 0.6294], ["Si", "1a", 0, 0, 0.3577], ["Si", "1b", 0.5, 0.5, 0.1352], ["Si", "1b", 0.5, 0.5, 0.8648]]}}, "values": {"formation_energy_eV_per_atom": -0.538, "energy_above_hull_meV_per_atom": 7, "cohesive_energy_eV_per_atom": 4.65, "band_gap_eV": 0.0, "states_at_fermi_level_per_eV_per_atom": 0.59, "unenhanced_sommerfeld_coefficient_mJ_per_K2_per_mol_of_atoms": 1.39, "density_g_per_cm3": 7.44, "volume_Å3_per_atom": 15.56, "magnetic_order": "ferrimagnetic", "kind_of_order_is_decided_in_this_method": false, "net_moment_μB_per_formula_unit": 0.07, "dimensions_of_bonding": 3, "is_polar": true, "nearest_neighbours_Å": {"Co–Si": 2.25, "Co–Ge": 2.32, "Eu–Si": 3.08, "Eu–Ge": 3.09}, "neighbours": {"Eu1": "8 Si (4 at 3.08 and 4 at 3.09 Å) and 8 Co (4 at 3.17 and 4 at 3.19 Å) [1 more Si at 3.64 Å]", "Eu2": "4 Ge at 3.09 Å, 4 Si at 3.11 Å and 8 Co (4 at 3.21 and 4 at 3.28 Å) [2 more Si at 3.69 to 3.76 Å]", "Co1": "4 Si (2 at 2.25 and 2 at 2.26 Å), 4 Co at 2.76 Å and 4 Eu (2 at 3.19 and 2 at 3.21 Å)", "Co2": "2 Si at 2.25 Å, 2 Ge at 2.32 Å, 4 Co at 2.76 Å and 4 Eu (2 at 3.17 and 2 at 3.28 Å)", "Ge": "4 Co at 2.32 Å, 1 Si at 2.80 Å and 4 Eu at 3.09 Å", "Si1": "4 Co at 2.25 Å, 1 Ge at 2.80 Å and 4 Eu at 3.11 Å [1 more Eu at 3.64 Å]", "Si2 and Si3": "4 Co at 2.25 to 2.26 Å, 1 Si at 2.75 Å and 4 Eu at 3.08 to 3.09 Å [more Eu from 3.69 Å]"}, "shortest_distances_of_other_pairs_Å": {"Eu–Eu": 3.91, "Ge–Ge": 3.91}, "lowest_mixture_of_other_formulas": [{"formula": "EuCo2Si2", "space_group": "I4/mmm", "share_of_atoms": 0.5, "formation_energy_eV_per_atom": -0.574, "structure_is_from": "the Materials Project"}, {"formula": "Co3Si", "space_group": "Fm-3m", "share_of_atoms": 0.2, "formation_energy_eV_per_atom": -0.24, "structure_is_by_analogy": true}, {"formula": "EuGe", "space_group": "Cmcm", "share_of_atoms": 0.2, "formation_energy_eV_per_atom": -0.809, "structure_is_from": "the Materials Project"}, {"formula": "CoSi", "space_group": "P2_13", "share_of_atoms": 0.1, "formation_energy_eV_per_atom": -0.479, "structure_is_from": "the Materials Project"}], "energy_above_that_mixture_meV_per_atom": 7}, "notes_on_the_results": {"notes": ["The formation energy is relative to distorted bcc Eu (antiferromagnetic in r²SCAN), ferromagnetic fcc Co (lower in r²SCAN than its usual form), diamond Ge and diamond Si.", "r²SCAN puts Eu's filled 4f levels too high, which narrows the gap of a compound of divalent Eu or closes it, and its volume can be 5% too small. It also binds trivalent Eu too weakly, by about 0.6 eV for each Eu atom beyond its usual error, in our test against measurement. r²SCAN puts the magnetic metals Cr, Fe and Co too low in energy beside many of their compounds, so one that has been made can seem unstable, most of all where that element is among its competing phases. In our tests, the formation energies of CoSb, Co₂P, Zr₂Co, HfCo₂, FeGe, FeSi and Cr₃Si lay about 0.1 to 0.2 eV per atom above measured ones, but those of Pt's alloys with Cr or Fe (CrPt₃, FePt, FePt₃ and Fe₃Pt) lay about as far below.", "The magnetic order is undecided, since the lowest states are too close to rank with confidence. Its opposed Eu moments are equal, as in an antiferromagnet, and it counts as ferrimagnetic only because no symmetry relates their sites."]}, "run_times": {"relaxation_and_ground_state": ["The learned potential PET-OMat, first guess at the structure, which DFT may not use (10 atoms): 11 s on 4 vCPUs (AMD EPYC).", "r²SCAN single point, 8 runs (spin-polarised): from 11 s (10 atoms, 64 k-points) to 32 s (20 atoms, 98 k-points, light settings) on 4 vCPUs (AMD EPYC), summing to 2.4 min.", "r²SCAN single point, 11 runs (spin-polarised): from 10 s (10 atoms, 588 k-points) to 60 s (40 atoms, 200 k-points) on 16 vCPUs (AMD EPYC), summing to 4.9 min.", "r²SCAN relaxation, 2 runs (spin-polarised): 12 s (10 atoms, 256 k-points, 5 steps) and 67 s (20 atoms, 400 k-points, 4 steps) on 16 vCPUs (AMD EPYC).", "r²SCAN single point with band energies (10 atoms, 800 k-points, bands at 149 k-points, spin-polarised): 20 s on 16 vCPUs (AMD EPYC).", "Together these used 1.9 vCPU-hours."]}}